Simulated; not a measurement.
{"material": "amorphous In₀.₉P₀.₁O₁.₆ on Si", "family": "amorphous insulators on silicon, germanium and other cubic channels", "design": {"channel": "Si", "host": "In", "guest": "P", "share": 0.1, "nitrogen": 0}, "what": "one periodic stack of amorphous In₀.₉P₀.₁O₁.₆ and Si(001), with two interfaces", "formula": "In45O96P5Si88", "method": "A stack is periodic, with two abrupt interfaces on Si(001), and has no native oxide, interlayer, hydrogen or fixed charge. The insulator has just enough extra anions to take the electrons of the faces' cut bonds. The insulator was melted and quenched between the faces by the learned potential PET-MAD, with every mass set to 25 u, under restraints that keep the channel whole, its back bonds free of anions, the anions apart and the film unpolarised. Then r²SCAN relaxed it for up to about eight steps at one k-point, with the channel's inner planes held, and lined up the two sides by the potentials at their atoms. The insulator's edges are medians over 6 cells of the glass alone, which PET-MAD quenched and r²SCAN relaxed. They are from PBE0 with 1/ε∞ of exact exchange, in one snapshot of PET-MAD's zero-point and 300 K vibrations. The channel's edges are HSE06's at r²SCAN's lattice, with the valence edge raised as spin–orbit coupling raises r²SCAN's. The code is our DFT code, but for the channel's lattice and spin–orbit shift and the glass's ε∞, which are VASP's.", "check_against_measurements": {"summary": "This method failed its check, against internal photoemission from one group on 12 channels and photoemission from seven groups on silicon. Between channels, a change in the insulator's conduction edge over the channel's valence edge was 0.68 eV off (root mean square), where 0.5 was allowed and predicting no change gives 0.70. A change of insulator was 0.69 eV off for electrons, against 0.64, and 0.87 for holes, against 0.92. Without silica, both were about twice as far off as predicting no change. Against internal photoemission, the conduction edges of insulators other than silica lay 0.5 eV too low on silicon, on average, and 0.5 eV too high on germanium. Barriers for holes were 0.7 eV too high on average, and Al₂O₃'s and HfO₂'s on silicon 0.9 to 2.3 eV too high. Nine of the alloy channels weren't compared, SiGe among them. The channel's gap, which the barrier for electrons subtracts, is unchecked, as are the density, the permittivity and the bonds.", "properties": {}}, "caveats": ["The potential feels no long-range field, and it sets where the ions near the interface end up, and so the interface's dipole. Melting eight pairs again in r²SCAN moved their mean barriers by up to 0.7 eV, and the standard errors leave that out.", "A stack has a gap if r²SCAN gives it over 0.3 eV at its one k-point. The others are averaged in, and the mean is unsound if they are the majority.", "By our own rule, a cell is partly crystallised if its cations' strongest Bragg peak is over half a perfect crystal's. Glassy ones have 0.15 to 0.4 of it, and some lie between.", "The hybrid's gaps of these glasses can miss those of real films by about 2 eV either way. Silica's is 9.9 eV against a measured 8.9 (Afanas'ev and Stesmans, 2000)."], "this_stack": {"electron_barrier_ev": null, "hole_barrier_ev": null, "r2scan_gap_at_one_k_point_ev": 0.1}, "mean_of_all_stacks": {"electron_barrier_ev": null, "hole_barrier_ev": null, "percent_with_a_gap": 20.0}, "partly_crystallised": false, "strongest_bragg_peak_of_the_cations": 0.171, "mean_atom_of_the_channel_faces": {"bonds_to_insulator_anions": 2.125, "bonds_to_insulator_cations": 0.0, "bonds_along_the_face": 0.0, "share_with_under_four_bonds": 0.0}, "largest_force_left_ev_angstrom": 1.234, "quench_ps": 14.7, "structure_from_learned_potential": {"lattice_angstrom": [[10.88, 0.0, 0.0], [0.0, 10.88, 0.0], [0.0, 0.0, 33.157]], "sites_fractional": [["Si", 0.0092, 0.0254, 0.4117], ["Si", 0.2128, 0.2433, 0.4113], ["Si", 0.9737, 0.4816, 0.4139], ["Si", 0.2704, 0.7561, 0.4066], ["Si", 0.467, 0.976, 0.4147], ["Si", 0.7677, 0.2681, 0.4116], ["Si", 0.5155, 0.5289, 0.4107], ["Si", 0.7274, 0.7274, 0.4316], ["Si", 0.1145, 0.3826, 0.368], ["Si", 0.3673, 0.1279, 0.373], ["Si", 0.1211, 0.8761, 0.3715], ["Si", 0.3841, 0.6291, 0.3643], ["Si", 0.6213, 0.3762, 0.3716], ["Si", 0.8722, 0.1287, 0.3683], ["Si", 0.6279, 0.8733, 0.3733], ["Si", 0.8657, 0.631, 0.3731], ["Si", 0.9982, 0.251, 0.3271], ["Si", 0.2479, 0.0006, 0.3295], ["Si", 0.9965, 0.7491, 0.3305], ["Si", 0.2506, 0.5005, 0.3282], ["Si", 0.4972, 0.2486, 0.3306], ["Si", 0.7474, 0.9979, 0.3297], ["Si", 0.5094, 0.7575, 0.3271], ["Si", 0.7487, 0.5014, 0.3299], ["Si", 0.125, 0.125, 0.2871], ["Si", 0.375, 0.375, 0.2871], ["Si", 0.125, 0.625, 0.2871], ["Si", 0.375, 0.875, 0.2871], ["Si", 0.625, 0.125, 0.2871], ["Si", 0.875, 0.375, 0.2871], ["Si", 0.625, 0.625, 0.2871], ["Si", 0.875, 0.875, 0.2871], ["Si", 0.0, 0.0, 0.2461], ["Si", 0.25, 0.25, 0.2461], ["Si", 0.0, 0.5, 0.2461], ["Si", 0.25, 0.75, 0.2461], ["Si", 0.5, 0.0, 0.2461], ["Si", 0.75, 0.25, 0.2461], ["Si", 0.5, 0.5, 0.2461], ["Si", 0.75, 0.75, 0.2461], ["Si", 0.125, 0.375, 0.2051], ["Si", 0.375, 0.125, 0.2051], ["Si", 0.125, 0.875, 0.2051], ["Si", 0.375, 0.625, 0.2051], ["Si", 0.625, 0.375, 0.2051], ["Si", 0.875, 0.125, 0.2051], ["Si", 0.625, 0.875, 0.2051], ["Si", 0.875, 0.625, 0.2051], ["Si", 0.0, 0.25, 0.1641], ["Si", 0.25, 0.0, 0.1641], ["Si", 0.0, 0.75, 0.1641], ["Si", 0.25, 0.5, 0.1641], ["Si", 0.5, 0.25, 0.1641], ["Si", 0.75, 0.0, 0.1641], ["Si", 0.5, 0.75, 0.1641], ["Si", 0.75, 0.5, 0.1641], ["Si", 0.125, 0.125, 0.123], ["Si", 0.375, 0.375, 0.123], ["Si", 0.125, 0.625, 0.123], ["Si", 0.375, 0.875, 0.123], ["Si", 0.625, 0.125, 0.123], ["Si", 0.875, 0.375, 0.123], ["Si", 0.625, 0.625, 0.123], ["Si", 0.875, 0.875, 0.123], ["Si", 0.0001, 0.002, 0.0808], ["Si", 0.246, 0.2502, 0.0813], ["Si", 0.0057, 0.4963, 0.0798], ["Si", 0.2466, 0.7507, 0.0827], ["Si", 0.5091, 0.9954, 0.0822], ["Si", 0.7492, 0.2505, 0.0798], ["Si", 0.5064, 0.499, 0.0816], ["Si", 0.7535, 0.7454, 0.0804], ["Si", 0.1238, 0.3663, 0.0344], ["Si", 0.3851, 0.1286, 0.0454], ["Si", 0.1285, 0.8773, 0.0401], ["Si", 0.3733, 0.6234, 0.0441], ["Si", 0.6372, 0.3872, 0.0369], ["Si", 0.8711, 0.1209, 0.0379], ["Si", 0.6291, 0.8695, 0.0378], ["Si", 0.8919, 0.6314, 0.0399], ["Si", 0.969, 0.2591, 0.992], ["Si", 0.2883, 0.9855, 0.0031], ["Si", 0.007, 0.7895, 0.9849], ["Si", 0.2792, 0.4821, 0.0], ["Si", 0.486, 0.271, 0.0028], ["Si", 0.7748, 0.9698, 0.9945], ["Si", 0.4745, 0.7613, 0.0013], ["Si", 0.7926, 0.4977, 0.994], ["O", 0.1155, 0.1303, 0.4224], ["In", 0.9883, 0.6561, 0.5021], ["In", 0.3105, 0.2576, 0.6842], ["O", 0.9027, 0.4608, 0.7832], ["In", 0.2382, 0.5021, 0.475], ["O", 0.4346, 0.4955, 0.45], ["O", 0.3025, 0.9965, 0.8018], ["O", 0.6384, 0.2169, 0.6318], ["O", 0.0038, 0.2002, 0.7979], ["O", 0.9417, 0.3449, 0.592], ["O", 0.8835, 0.4376, 0.8746], ["O", 0.4853, 0.0433, 0.8727], ["O", 0.8351, 0.9464, 0.739], ["P", 0.8386, 0.5905, 0.7875], ["In", 0.8211, 0.1165, 0.9083], ["O", 0.2894, 0.4037, 0.7324], ["In", 0.3033, 0.3019, 0.8495], ["O", 0.9207, 0.2928, 0.5189], ["In", 0.4906, 0.9162, 0.6656], ["O", 0.7183, 0.4159, 0.6948], ["O", 0.2357, 0.3148, 0.4532], ["O", 0.6129, 0.7771, 0.6908], ["In", 0.6981, 0.8658, 0.8443], ["O", 0.4249, 0.332, 0.8962], ["O", 0.0385, 0.6223, 0.6475], ["O", 0.3287, 0.0753, 0.6535], ["O", 0.1027, 0.8686, 0.955], ["O", 0.0294, 0.0514, 0.6689], ["In", 0.0159, 0.8546, 0.8576], ["O", 0.6844, 0.4788, 0.5087], ["In", 0.9147, 0.6001, 0.9065], ["O", 0.1184, 0.0808, 0.5861], ["O", 0.9355, 0.5161, 0.5431], ["O", 0.728, 0.0192, 0.9517], ["O", 0.9574, 0.8358, 0.5286], ["O", 0.2381, 0.6163, 0.7071], ["O", 0.9403, 0.9858, 0.4519], ["In", 0.3043, 0.0035, 0.593], ["In", 0.0463, 0.2083, 0.6283], ["In", 0.1888, 0.7209, 0.9228], ["O", 0.5284, 0.5652, 0.7505], ["In", 0.6577, 0.2204, 0.6981], ["O", 0.1594, 0.5596, 0.7738], ["In", 0.5143, 0.8983, 0.5048], ["O", 0.3233, 0.6509, 0.8856], ["O", 0.0175, 0.6611, 0.9574], ["In", 0.8199, 0.9037, 0.4912], ["O", 0.6337, 0.2281, 0.559], ["O", 0.926, 0.7932, 0.6848], ["O", 0.2395, 0.1585, 0.8856], ["O", 0.9877, 0.1839, 0.9496], ["O", 0.6074, 0.0671, 0.7772], ["In", 0.4134, 0.5092, 0.9164], ["In", 0.8501, 0.9851, 0.6737], ["In", 0.4785, 0.3895, 0.7712], ["O", 0.1419, 0.875, 0.7395], ["O", 0.0651, 0.674, 0.8722], ["O", 0.309, 0.8251, 0.6751], ["O", 0.4062, 0.2346, 0.8031], ["O", 0.4646, 0.7166, 0.5195], ["O", 0.4055, 0.493, 0.8214], ["In", 0.5141, 0.5382, 0.5082], ["In", 0.217, 0.6882, 0.6434], ["O", 0.9005, 0.7749, 0.611], ["O", 0.4433, 0.9243, 0.7296], ["O", 0.3765, 0.8699, 0.9876], ["In", 0.0057, 0.9183, 0.5831], ["In", 0.314, 0.777, 0.7414], ["O", 0.0725, 0.4495, 0.7136], ["O", 0.268, 0.0687, 0.9624], ["O", 0.5112, 0.6851, 0.9605], ["O", 0.7203, 0.2094, 0.4535], ["In", 0.136, 0.0582, 0.7834], ["O", 0.3696, 0.8613, 0.4215], ["O", 0.8474, 0.0239, 0.6105], ["O", 0.345, 0.927, 0.5375], ["O", 0.6366, 0.3304, 0.8083], ["O", 0.4937, 0.0271, 0.4588], ["O", 0.9126, 0.2898, 0.6661], ["O", 0.8743, 0.8595, 0.9837], ["P", 0.5892, 0.3025, 0.5975], ["In", 0.6424, 0.6996, 0.9172], ["In", 0.8387, 0.0881, 0.7856], ["O", 0.5371, 0.7846, 0.8656], ["In", 0.6937, 0.4131, 0.8615], ["O", 0.6619, 0.8341, 0.4597], ["O", 0.5283, 0.191, 0.9651], ["In", 0.193, 0.9824, 0.6879], ["O", 0.7309, 0.5753, 0.8165], ["P", 0.9809, 0.3852, 0.5483], ["O", 0.036, 0.5143, 0.4569], ["In", 0.371, 0.8953, 0.8509], ["O", 0.802, 0.7576, 0.8868], ["O", 0.3482, 0.742, 0.8027], ["O", 0.6593, 0.0266, 0.685], ["O", 0.8789, 0.3779, 0.982], ["O", 0.3548, 0.4486, 0.5255], ["In", 0.5271, 0.6469, 0.812], ["O", 0.6455, 0.7903, 0.7904], ["O", 0.6956, 0.2376, 0.8863], ["O", 0.1857, 0.8352, 0.5984], ["O", 0.2345, 0.1282, 0.7304], ["O", 0.8129, 0.6298, 0.7435], ["In", 0.4167, 0.0928, 0.7603], ["O", 0.2031, 0.8871, 0.8818], ["In", 0.7324, 0.3047, 0.5059], ["O", 0.3105, 0.6006, 0.5992], ["O", 0.8054, 0.2103, 0.739], ["O", 0.8132, 0.6077, 0.6548], ["In", 0.8153, 0.4223, 0.6346], ["O", 0.9903, 0.94, 0.8019], ["In", 0.6712, 0.0401, 0.5877], ["O", 0.4777, 0.249, 0.7187], ["In", 0.1682, 0.157, 0.5049], ["O", 0.8527, 0.715, 0.4596], ["In", 0.9949, 0.3622, 0.8306], ["O", 0.8701, 0.3748, 0.4226], ["O", 0.4505, 0.3144, 0.5997], ["In", 0.6576, 0.5995, 0.7054], ["O", 0.1213, 0.3661, 0.5459], ["O", 0.5836, 0.5423, 0.8881], ["In", 0.1245, 0.0486, 0.921], ["In", 0.9638, 0.808, 0.7511], ["O", 0.2087, 0.3214, 0.6351], ["O", 0.3873, 0.3802, 0.9871], ["In", 0.2836, 0.4176, 0.5826], ["O", 0.2217, 0.6678, 0.4407], ["O", 0.1604, 0.4234, 0.8488], ["In", 0.9028, 0.3655, 0.7243], ["O", 0.7658, 0.5673, 0.9505], ["O", 0.506, 0.9605, 0.6057], ["P", 0.9216, 0.6997, 0.6486], ["P", 0.1881, 0.5044, 0.7324], ["In", 0.6398, 0.9038, 0.741], ["O", 0.7617, 0.0415, 0.8423], ["O", 0.93, 0.6908, 0.8017], ["In", 0.5909, 0.16, 0.8353], ["O", 0.26, 0.5507, 0.9564], ["O", 0.168, 0.6314, 0.5192], ["O", 0.6806, 0.9684, 0.5299], ["O", 0.9673, 0.0104, 0.8893], ["In", 0.2382, 0.5948, 0.8313], ["In", 0.4085, 0.1494, 0.9199], ["O", 0.6555, 0.4267, 0.6001], ["O", 0.6297, 0.6136, 0.4284], ["In", 0.293, 0.7368, 0.5492]]}, "structure_after_r2scan": {"lattice_angstrom": [[10.88, 0.0, 0.0], [0.0, 10.88, 0.0], [0.0, 0.0, 33.157]], "sites_fractional": [["Si", 0.0143, 0.021, 0.4111], ["Si", 0.2114, 0.2384, 0.4113], ["Si", 0.976, 0.4751, 0.4131], ["Si", 0.27, 0.7574, 0.4074], ["Si", 0.4604, 0.9807, 0.4151], ["Si", 0.7689, 0.2654, 0.4108], ["Si", 0.5136, 0.5225, 0.4089], ["Si", 0.747, 0.696, 0.4284], ["Si", 0.1174, 0.3797, 0.3682], ["Si", 0.3654, 0.1291, 0.3727], ["Si", 0.123, 0.8745, 0.3715], ["Si", 0.3823, 0.6297, 0.3652], ["Si", 0.6212, 0.3718, 0.3715], ["Si", 0.8769, 0.1279, 0.3691], ["Si", 0.6131, 0.8943, 0.3727], ["Si", 0.8693, 0.6257, 0.3727], ["Si", 0.9988, 0.2505, 0.327], ["Si", 0.2477, 0.9992, 0.3293], ["Si", 0.9976, 0.7498, 0.3304], ["Si", 0.2511, 0.5007, 0.3281], ["Si", 0.4971, 0.2476, 0.33], ["Si", 0.7515, 0.0007, 0.3298], ["Si", 0.5091, 0.7558, 0.3278], ["Si", 0.7473, 0.4987, 0.3298], ["Si", 0.125, 0.125, 0.2871], ["Si", 0.375, 0.375, 0.2871], ["Si", 0.125, 0.625, 0.2871], ["Si", 0.375, 0.875, 0.2871], ["Si", 0.625, 0.125, 0.2871], ["Si", 0.875, 0.375, 0.2871], ["Si", 0.625, 0.625, 0.2871], ["Si", 0.875, 0.875, 0.2871], ["Si", 0.0, 0.0, 0.2461], ["Si", 0.25, 0.25, 0.2461], ["Si", 0.0, 0.5, 0.2461], ["Si", 0.25, 0.75, 0.2461], ["Si", 0.5, 0.0, 0.2461], ["Si", 0.75, 0.25, 0.2461], ["Si", 0.5, 0.5, 0.2461], ["Si", 0.75, 0.75, 0.2461], ["Si", 0.125, 0.375, 0.2051], ["Si", 0.375, 0.125, 0.2051], ["Si", 0.125, 0.875, 0.2051], ["Si", 0.375, 0.625, 0.2051], ["Si", 0.625, 0.375, 0.2051], ["Si", 0.875, 0.125, 0.2051], ["Si", 0.625, 0.875, 0.2051], ["Si", 0.875, 0.625, 0.2051], ["Si", 0.0, 0.25, 0.1641], ["Si", 0.25, 0.0, 0.1641], ["Si", 0.0, 0.75, 0.1641], ["Si", 0.25, 0.5, 0.1641], ["Si", 0.5, 0.25, 0.1641], ["Si", 0.75, 0.0, 0.1641], ["Si", 0.5, 0.75, 0.1641], ["Si", 0.75, 0.5, 0.1641], ["Si", 0.125, 0.125, 0.123], ["Si", 0.375, 0.375, 0.123], ["Si", 0.125, 0.625, 0.123], ["Si", 0.375, 0.875, 0.123], ["Si", 0.625, 0.125, 0.123], ["Si", 0.875, 0.375, 0.123], ["Si", 0.625, 0.625, 0.123], ["Si", 0.875, 0.875, 0.123], ["Si", 0.001, 0.0004, 0.0806], ["Si", 0.2461, 0.2495, 0.0813], ["Si", 0.0104, 0.492, 0.0802], ["Si", 0.2477, 0.7495, 0.0825], ["Si", 0.5076, 0.9963, 0.0823], ["Si", 0.7503, 0.2489, 0.0801], ["Si", 0.5063, 0.4984, 0.0818], ["Si", 0.7482, 0.7505, 0.081], ["Si", 0.124, 0.3636, 0.0335], ["Si", 0.3825, 0.1264, 0.0453], ["Si", 0.1285, 0.8747, 0.0398], ["Si", 0.373, 0.6209, 0.0441], ["Si", 0.6342, 0.3824, 0.0376], ["Si", 0.8707, 0.1186, 0.0382], ["Si", 0.624, 0.8699, 0.0372], ["Si", 0.8658, 0.6063, 0.0459], ["Si", 0.9689, 0.2546, 0.9929], ["Si", 0.2873, 0.9823, 0.0031], ["Si", 0.012, 0.7967, 0.9842], ["Si", 0.2787, 0.4811, 0.0003], ["Si", 0.4835, 0.2677, 0.003], ["Si", 0.7748, 0.9664, 0.9961], ["Si", 0.4721, 0.7573, 0.0011], ["Si", 0.7849, 0.4865, 0.9939], ["O", 0.1188, 0.125, 0.4238], ["In", 0.9863, 0.6427, 0.505], ["In", 0.3106, 0.2426, 0.6848], ["O", 0.9052, 0.4449, 0.7848], ["In", 0.2374, 0.5024, 0.473], ["O", 0.4307, 0.4877, 0.448], ["O", 0.3028, 0.9866, 0.8021], ["O", 0.6371, 0.198, 0.6313], ["O", 0.0034, 0.1896, 0.7972], ["O", 0.9431, 0.3222, 0.5911], ["O", 0.8831, 0.4337, 0.8775], ["O", 0.4833, 0.0381, 0.8734], ["O", 0.8373, 0.9305, 0.7384], ["P", 0.8414, 0.5746, 0.7877], ["In", 0.8195, 0.1069, 0.9069], ["O", 0.2868, 0.3884, 0.7348], ["In", 0.3066, 0.3013, 0.8485], ["O", 0.9239, 0.2774, 0.5175], ["In", 0.4909, 0.9023, 0.6642], ["O", 0.7212, 0.4008, 0.6939], ["O", 0.2399, 0.3094, 0.4535], ["O", 0.6127, 0.7615, 0.6899], ["In", 0.7114, 0.8498, 0.842], ["O", 0.4251, 0.3302, 0.8966], ["O", 0.0423, 0.6072, 0.6461], ["O", 0.3285, 0.061, 0.6521], ["O", 0.0934, 0.87, 0.9503], ["O", 0.0303, 0.036, 0.6676], ["In", 0.0224, 0.8503, 0.8588], ["O", 0.6823, 0.4616, 0.5085], ["In", 0.9168, 0.5955, 0.91], ["O", 0.1167, 0.0669, 0.5847], ["O", 0.9387, 0.4975, 0.5444], ["O", 0.7347, 0.0069, 0.9516], ["O", 0.9551, 0.8266, 0.5264], ["O", 0.2506, 0.5938, 0.7023], ["O", 0.9472, 0.9712, 0.4503], ["In", 0.3016, 0.9943, 0.5913], ["In", 0.052, 0.1938, 0.628], ["In", 0.1952, 0.7199, 0.9233], ["O", 0.5289, 0.5525, 0.7506], ["In", 0.6573, 0.2058, 0.6975], ["O", 0.1737, 0.57, 0.7702], ["In", 0.5026, 0.8866, 0.5033], ["O", 0.3261, 0.6456, 0.885], ["O", 0.0125, 0.6584, 0.9645], ["In", 0.8197, 0.8893, 0.4856], ["O", 0.6421, 0.206, 0.5581], ["O", 0.9277, 0.7776, 0.683], ["O", 0.24, 0.1616, 0.8858], ["O", 0.9904, 0.1809, 0.9505], ["O", 0.6064, 0.0524, 0.7771], ["In", 0.4156, 0.5064, 0.9169], ["In", 0.8511, 0.9692, 0.6727], ["In", 0.481, 0.3769, 0.7712], ["O", 0.1455, 0.8552, 0.7381], ["O", 0.0665, 0.6699, 0.8765], ["O", 0.3122, 0.8104, 0.6736], ["O", 0.4084, 0.2229, 0.803], ["O", 0.4636, 0.702, 0.516], ["O", 0.4054, 0.4817, 0.8213], ["In", 0.5131, 0.5216, 0.5058], ["In", 0.2201, 0.6748, 0.6417], ["O", 0.906, 0.758, 0.6087], ["O", 0.4432, 0.9109, 0.7287], ["O", 0.3717, 0.8639, 0.9872], ["In", 0.0054, 0.9053, 0.5811], ["In", 0.317, 0.7577, 0.7403], ["O", 0.0717, 0.4447, 0.7155], ["O", 0.2675, 0.0653, 0.9624], ["O", 0.5101, 0.6815, 0.9603], ["O", 0.7213, 0.201, 0.4518], ["In", 0.1369, 0.0497, 0.7837], ["O", 0.3678, 0.8637, 0.4231], ["O", 0.8448, 0.0042, 0.6089], ["O", 0.3403, 0.9115, 0.5362], ["O", 0.6377, 0.3206, 0.8089], ["O", 0.5004, 0.0217, 0.4596], ["O", 0.925, 0.2806, 0.6669], ["O", 0.8743, 0.8511, 0.9906], ["P", 0.5959, 0.283, 0.5962], ["In", 0.6415, 0.6971, 0.9166], ["In", 0.8416, 0.0742, 0.785], ["O", 0.5448, 0.7808, 0.8645], ["In", 0.6944, 0.4047, 0.8625], ["O", 0.6959, 0.838, 0.4328], ["O", 0.528, 0.1878, 0.9655], ["In", 0.1944, 0.9664, 0.6874], ["O", 0.7326, 0.5626, 0.8167], ["P", 0.9835, 0.3658, 0.548], ["O", 0.0384, 0.5114, 0.4559], ["In", 0.3764, 0.8873, 0.8505], ["O", 0.8066, 0.7514, 0.8888], ["O", 0.3544, 0.7333, 0.8026], ["O", 0.66, 0.011, 0.6846], ["O", 0.8776, 0.3728, 0.9825], ["O", 0.3527, 0.4299, 0.5233], ["In", 0.5299, 0.6361, 0.8122], ["O", 0.6505, 0.776, 0.789], ["O", 0.6925, 0.2287, 0.8867], ["O", 0.187, 0.8222, 0.5973], ["O", 0.2356, 0.1137, 0.7295], ["O", 0.8146, 0.611, 0.7436], ["In", 0.4168, 0.079, 0.7601], ["O", 0.2092, 0.8831, 0.882], ["In", 0.7364, 0.2892, 0.5053], ["O", 0.3169, 0.5878, 0.5976], ["O", 0.8055, 0.1944, 0.7378], ["O", 0.8166, 0.5931, 0.6529], ["In", 0.8217, 0.4066, 0.6348], ["O", 0.9936, 0.9258, 0.8016], ["In", 0.672, 0.0151, 0.584], ["O", 0.4784, 0.2366, 0.7184], ["In", 0.2575, 0.1947, 0.5097], ["O", 0.8333, 0.6898, 0.4688], ["In", 0.9907, 0.3443, 0.8346], ["O", 0.8689, 0.3733, 0.4229], ["O", 0.4576, 0.2997, 0.5955], ["In", 0.659, 0.5846, 0.7052], ["O", 0.1246, 0.3489, 0.5458], ["O", 0.5848, 0.5382, 0.8877], ["In", 0.1252, 0.053, 0.9203], ["In", 0.9676, 0.7933, 0.7509], ["O", 0.2151, 0.308, 0.6344], ["O", 0.3871, 0.3791, 0.9872], ["In", 0.2894, 0.4046, 0.5823], ["O", 0.2233, 0.6739, 0.4434], ["O", 0.1587, 0.418, 0.8453], ["In", 0.9066, 0.3492, 0.7258], ["O", 0.7616, 0.563, 0.9522], ["O", 0.5055, 0.9447, 0.6036], ["P", 0.9251, 0.6845, 0.6469], ["P", 0.1929, 0.4951, 0.7313], ["In", 0.6405, 0.8901, 0.7398], ["O", 0.7615, 0.0313, 0.8419], ["O", 0.9324, 0.6753, 0.8017], ["In", 0.5918, 0.1486, 0.8349], ["O", 0.2595, 0.5509, 0.9566], ["O", 0.1667, 0.6159, 0.5208], ["O", 0.6776, 0.9382, 0.5255], ["O", 0.9718, 0.0126, 0.887], ["In", 0.24, 0.5881, 0.8307], ["In", 0.4095, 0.1479, 0.9195], ["O", 0.6648, 0.4056, 0.599], ["O", 0.6272, 0.6055, 0.4282], ["In", 0.2937, 0.7237, 0.5486]]}, "definitions": "The barrier for holes is the channel's valence edge less the insulator's, and that for electrons is the insulator's conduction edge less the channel's. By our own rule, the glass's valence edge passes over one filled level for every 20 anions, which in oxides usually puts it 0.2 to 0.7 eV under the highest, and with nitrogen can put it further. Its conduction edge passes over up to as many empty levels that are spread over fewer than ten atoms.", "notes_on_the_results": {"why_null": "Most of this design's stacks have no gap, so charge can cross their interfaces and pin the line-up. The mean barriers are left null, as are those of each stack with no gap."}, "run_times": ["r²SCAN and HSE06 on the channel's crystal in our DFT code (8 atoms): 26 s on 16 vCPUs (Intel Xeon).", "melt, quench and vibrations of the glass with PET-MAD, 6 runs (114 atoms): 1,797 to 3,970 s each on 4 vCPUs (AMD EPYC).", "r²SCAN relaxation of the glass in our DFT code, 6 runs (114 atoms): 369 to 705 s each on 16 vCPUs (AMD EPYC, Intel Xeon).", "levels of the glass in our DFT code, once with HSE06 and twice with dielectric-dependent PBE0, 6 runs (114 atoms): 285 to 582 s each on 16 vCPUs (AMD EPYC).", "melt and quench of the insulator on the channel with PET-MAD, 10 runs (234 atoms): 778 to 1,244 s each on 16 vCPUs (AMD EPYC).", "r²SCAN relaxation of the stack in our DFT code, 10 runs (234 atoms): 171 to 320 s each on 16 vCPUs (AMD EPYC, Intel Xeon)."]}